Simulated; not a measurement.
{"formula": "Sr4AuGa", "space_group": "P4/mmm", "property": "plasma frequency and Fermi velocity", "method": {"name": "r²SCAN+rVV10", "program": "The DFT code and BoltzTraP2 26.3.1", "known_error": "In our tests on 28 metals, its plasma frequencies missed the measured ones by 13% in the median and were mostly too high, most of all in the magnets Fe and FeSn, at 1.7 and 2.6 times the measured."}, "notes": ["BoltzTraP2 interpolated the bands from 364 irreducible k-points. The sums over the Fermi surface are at 300 K, without spin–orbit coupling. The plasma frequency is Drude's, unscreened. All electrons are taken to have one mean free path λ, which isn't calculated. Correlations that make electrons heavier are left out.", "These are the figures of the magnetic order that is given, and can change much with that order."], "caution": "The crystal's structure or ground state is in some doubt; see the notes after the results.", "structure": {"cell": {"a": 3.877, "c": 14.4}, "sites": [["Sr", "2g", 0, 0, 0.3695], ["Sr", "2h", 0.5, 0.5, 0.1255], ["Au", "1a", 0, 0, 0], ["Ga", "1d", 0.5, 0.5, 0.5]], "relaxed_in": "r²SCAN+rVV10", "starting_structure": "a calculated one from the Alexandria database"}, "values": {"plasma_frequency_eV": 2.94, "rms_fermi_velocity_1e5_m_per_s": 4.36, "resistivity_times_mean_free_path_1e-16_ohm_m2": 28.6, "lowest_plasma_frequency_eV": 1.85, "highest_plasma_frequency_eV": 3.35, "resistivity_times_mean_free_path_along_best_axis_1e-16_ohm_m2": 22.4, "resistivity_times_mean_free_path_along_worst_axis_1e-16_ohm_m2": 63.3}, "ground_state": {"method": "r²SCAN+rVV10", "program": "dft", "energy_above_hull_meV_per_atom": 43, "magnetic_order": "antiferromagnetic"}, "notes_on_the_results": {"notes": ["The plasma frequency is 3.35 eV in the ab plane and 1.85 along c, with a root mean square of 2.94. On their own k-mesh, these sums have 0.63 states per eV and atom at the Fermi level.", "The resistivity times λ is 22.4 × 10⁻¹⁶ Ω m² in the ab plane and 63.3 along c, with a harmonic mean of 28.6.", "The remaining notes are on the crystal's structure and ground state.", "Only some starts reach its moments, and DFT often gives such a metal moments that the real one lacks, so this one's may not be real."]}, "run_times": {"this_property": ["r²SCAN+rVV10 single point with band energies, 7 runs (12 atoms, 200 k-points, spin-polarised): from 22 s (bands at 30 k-points) to 2.2 min (bands at 320 k-points) on 16 vCPUs, summing to 7.9 min.", "BoltzTraP2, band interpolation and Boltzmann transport, 4 runs (12 atoms): from 6 s (16 bands, 30 irreducible k-points) to 10 s (18 bands, 364 irreducible k-points) on 4 vCPUs (AMD EPYC), summing to 32 s.", "Together these used 2.1 vCPU-hours."]}}